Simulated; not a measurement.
{"formula": "Y2PdZn3", "space_group": "Pmm2", "property": "relaxed structure and formation energy", "method": {"name": "r²SCAN", "program": "dft", "known_error": "On alloys and other crystals with few anions or none in our tests, it missed measured formation enthalpies by 0.05 eV per atom and volumes by 1.5% on average. Its competing phases and elements may have used any of our builds. Put on one zero, their energies agreed within 0.13 meV per atom in nine of ten, but about one magnetic run in fifty ended in another state."}, "notes": ["A learned potential took the relaxation's first steps, and DFT finished it. No distortion of lower symmetry was looked for, except any that an order of spins or orbitals brings, so the crystal may be unstable against one.", "The hull is built from a list of measured and predicted phases of these elements, in the same method. Most of those were relaxed by a learned potential and then loosely by DFT, which in a few left the potential's cell as it was.", "In our tests the cohesive energies of 22 transition metals missed by 0.4 eV per atom on average, and a compound carries its elements' errors in proportion.", "The states at the Fermi level are averaged over about 0.1 eV.", "A label such as Y1 counts that element's sites, in the structure's order.", "The formation energy is relative to hcp Y (ferromagnetic in r²SCAN, unlike the real metal; the moments lower that metal by about 40 meV per Y atom), fcc Pd (ferromagnetic in r²SCAN, unlike the real metal; the moments lower that metal by about 10 meV per Pd atom) and hcp Zn.", "Our list of phases has no other structure of this formula, so none was compared."], "structure": {"cell": {"a": 3.586, "b": 4.391, "c": 7.624}, "sites": [["Y", "1a", 0, 0, 0], ["Y", "1b", 0, 0.5, 0.4745], ["Pd", "1c", 0.5, 0, 0.3232], ["Zn", "1c", 0.5, 0, 0.6622], ["Zn", "1d", 0.5, 0.5, 0.1456], ["Zn", "1d", 0.5, 0.5, 0.8167]], "relaxed_in": "r²SCAN", "before_relaxation": {"source": "a calculated one from the Alexandria database", "space_group": "Pmm2", "cell": {"a": 3.592, "b": 4.439, "c": 7.696}, "sites": [["Y", "1a", 0, 0, 0], ["Y", "1b", 0, 0.5, 0.4704], ["Pd", "1c", 0.5, 0, 0.3204], ["Zn", "1c", 0.5, 0, 0.6598], ["Zn", "1d", 0.5, 0.5, 0.1428], ["Zn", "1d", 0.5, 0.5, 0.814]]}}, "values": {"formation_energy_eV_per_atom": -0.578, "energy_above_hull_meV_per_atom": 34, "cohesive_energy_eV_per_atom": 3.37, "band_gap_eV": 0.0, "states_at_fermi_level_per_eV_per_atom": 0.59, "unenhanced_sommerfeld_coefficient_mJ_per_K2_per_mol_of_atoms": 1.39, "density_g_per_cm3": 6.64, "volume_Å3_per_atom": 20.01, "magnetic_order": "none", "dimensions_of_bonding": 3, "is_polar": true, "nearest_neighbours_Å": {"Zn–Zn": 2.49, "Pd–Zn": 2.58, "Y–Zn": 3.04, "Y–Pd": 3.05}, "neighbours": {"Y1": "10 Zn (4 at 3.04, 2 at 3.14 and 4 at 3.16 Å), 2 Pd at 3.05 Å and 2 Y at 3.59 Å", "Y2": "4 Pd at 3.06 Å, 8 Zn (2 at 3.08, 2 at 3.17 and 4 at 3.18 Å) and 2 Y at 3.59 Å", "Pd": "3 Zn at 2.58 Å and 6 Y (2 at 3.05 and 4 at 3.06 Å)", "Zn1": "2 Zn at 2.49 Å, 1 Pd at 2.58 Å and 6 Y (2 at 3.14 and 4 at 3.18 Å)", "Zn2": "1 Zn at 2.51 Å, 2 Pd at 2.58 Å and 6 Y (4 at 3.04 and 2 at 3.08 Å)", "Zn3": "3 Zn (2 at 2.49 and 1 at 2.51 Å) and 6 Y (4 at 3.16 and 2 at 3.17 Å)"}, "shortest_distances_of_other_pairs_Å": {"Pd–Pd": 3.59}, "lowest_mixture_of_other_formulas": [{"formula": "YZn2", "space_group": "Imma", "share_of_atoms": 0.5, "formation_energy_eV_per_atom": -0.453, "structure_is_by_analogy": true}, {"formula": "YPdZn", "space_group": "Pnma", "share_of_atoms": 0.5, "formation_energy_eV_per_atom": -0.771, "structure_is_from": "the Materials Project"}], "energy_above_that_mixture_meV_per_atom": 34}, "notes_on_the_results": {"notes": ["No lower state came from starting with parallel or opposed spins."]}, "run_times": {"relaxation_and_ground_state": ["The learned potential PET-MAD, first guess at the structure, which DFT may not use (6 atoms): 15 s on 4 vCPUs (AMD EPYC).", "r²SCAN single point, 11 runs: from 9 s (6 atoms, 280 k-points, light settings) to 38 s (12 atoms, 160 k-points, spin-polarised, light settings) on 4 vCPUs (AMD EPYC), summing to 3.5 min.", "r²SCAN single point, 2 runs (12 atoms, 144 k-points, spin-polarised, light settings): 14 to 16 s each on 16 vCPUs (AMD EPYC).", "r²SCAN relaxation (6 atoms, 336 k-points, 5 steps): 24 s on 4 vCPUs (AMD EPYC).", "r²SCAN relaxation (6 atoms, 770 k-points, 5 steps): 16 s on 16 vCPUs (AMD EPYC).", "r²SCAN single point with band energies (6 atoms, 378 k-points, bands at 324 k-points): 12 s on 16 vCPUs (AMD EPYC).", "Together these used 32 vCPU-minutes."]}}